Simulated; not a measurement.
{"formula": "BiTaO4", "space_group": "Pnna", "property": "relaxed structure and ground state", "method": {"name": "r²SCAN+D4", "program": "dft", "in_general": "The crystal is relaxed with density functional theory in a plane-wave PAW code, using r²SCAN+D4, with spin. That is r²SCAN, a meta-GGA functional, with the D4 correction for dispersion forces. DFT starts from a learned potential's guess (PET-MAD or PET-OMat) where that lies near the starting structure, and from the starting structure too where the guess goes far. A few collinear magnetic orders are tried wherever a moment survives, and the relaxation keeps the starting symmetry unless such an order lowers it. All this is at 0 K, for perfectly ordered crystals, without zero-point energy, spin–orbit coupling or a Hubbard U. D4 adds an attraction between pairs of atoms, whose strength goes by their elements, their numbers of neighbours and their estimated charges, and a term for triples. For many elements the pairs' strength can change abruptly with the number of neighbours, which put steps of up to 40 meV per atom in the energies of their measured crystals as we scaled the cells. Such steps turned up with Be, Na, Mg, K, Ca, Cr, Mn, Fe, Co, Ni, Rb, Sr, Tc, Ru, Pd, In, Sn, Cs, Ba, Eu, Re, Os, Tl and Pb, though seldom with some of them. Smaller ones, of up to about 7 meV per atom, also turned up with some of the other elements, most often Mo and W.", "caveats": ["Spin–orbit coupling, which is left out, may narrow this gap. In our tests on 266 insulators with bismuth, pooled over methods from PBE and r²SCAN to hybrids and G₀W₀, it took 0.45 eV off the gap in the median, and up to 1.7."]}, "values": {"volume_Å3_per_atom": 13.75, "density_g_per_cm3": 9.14, "formation_energy_eV_per_atom": -2.472, "band_gap_eV": 3.55, "least_direct_gap_eV": 3.58, "magnetic_order": "none"}, "structure": {"cell": {"a": 5.644, "b": 11.764, "c": 4.969}, "sites": [["Bi", "4c", 0.25, 0, 0.223], ["Ta", "4d", 0.6374, 0.25, 0.25], ["O", "8e", 0.0852, 0.0978, 0.9132], ["O", "8e", 0.1413, 0.6951, 0.0055]], "relaxed_in": "r²SCAN+D4", "starting_structure": "a measured one from the Crystallography Open Database", "before_relaxation": {"space_group": "Pnna", "cell": {"a": 5.638, "b": 11.773, "c": 4.961}, "sites": [["Bi", "4c", 0.25, 0, 0.2208], ["Ta", "4d", 0.6371, 0.25, 0.25], ["O", "8e", 0.081, 0.093, 0.906], ["O", "8e", 0.136, 0.697, 0.037]]}}, "measured": ["Measured at an unlisted temperature: a = 5.638 Å, b = 11.773 Å and c = 4.961 Å (Lee et al., Journal of Solid State Chemistry 174, 310, 2003; COD 1532721). The relaxed volume is 0.2% larger. In the measured cell, the relaxed fractional coordinates put every atom within 0.17 Å of its measured place."], "notes_on_the_results": {"notes": ["Relaxed BiTaO₄: space group Pnna, 24 atoms in the primitive cell, 13.75 Å³ per atom, 9.14 g/cm³", "Neighbours: Bi has 6 O (2 at 2.13, 2 at 2.32 and 2 at 2.73 Å). Ta has 6 O (2 at 1.89, 2 at 1.99 and 2 at 2.09 Å) [TaO₆ octahedron, uneven bonds, angles 81 to 98°]. O1 has 1 Ta at 1.99 Å and 2 Bi at 2.13 and 2.32 Å. O2 has 2 Ta at 1.89 and 2.09 Å (141° apart) and 1 Bi at 2.73 Å. The shortest Bi–Bi distance is 3.59 Å, Bi–Ta 3.67 Å and Ta–Ta 3.76 Å.", "DFT ends in this structure both from the starting structure and from a learned potential's guess.", "Formation energy: −2.472 eV per atom, from rhombohedral Bi (space group R-3m), bcc Ta (space group Im-3m) and O₂ molecules.", "Magnetism: no moments survive from a start with parallel spins.", "Band gap (r²SCAN+D4): 3.55 eV, indirect, from Γ to a point near k = (0.19, 0, 0). At their nearest, the two edges' k-points lie 0.21 Å⁻¹ apart. The least direct gap is 3.58 eV, at Γ. Spin–orbit coupling, which is left out, may narrow this gap. In our tests on 266 insulators with bismuth, pooled over methods from PBE and r²SCAN to hybrids and G₀W₀, it took 0.45 eV off the gap in the median, and up to 1.7. Here k is in the reciprocal axes of the conventional cell."]}, "run_times": {"this_calculation": ["r²SCAN+D4 single point, 2 runs (24 atoms, 24 k-points, spin-polarised): 71 to 72 s each on 4 vCPUs (Intel Xeon).", "r²SCAN+D4 single point (24 atoms, 120 k-points): 6 s on 16 vCPUs (AMD EPYC).", "r²SCAN+D4 relaxation, 2 runs (24 atoms): 1.7 min (16 k-points, 8 steps) and 2.6 min (24 k-points, 7 steps) on 4 vCPUs (Intel Xeon).", "r²SCAN+D4 single point with band energies (24 atoms, 24 k-points, bands at 71 k-points): 11 s on 16 vCPUs (AMD EPYC).", "r²SCAN+D4 single point with band energies (24 atoms, 24 k-points, bands at 16 k-points): 37 s on 4 vCPUs (Intel Xeon).", "Together these used 34 vCPU-minutes."]}}